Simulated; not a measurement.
{"material": "PtSn₄ on 4H-SiC(0001)", "family": "contacts to silicon carbide", "design": {"semiconductor": "4H-SiC", "face": "(0001)", "contact": "PtSn4"}, "name": "PtSn₄ on 4H-SiC(0001)", "semiconductor": "4H-SiC", "semiconductor_face": "(0001)", "contact": "PtSn4", "contact_structure": "relaxed from COD 1522862", "contact_space_group": "Ccce", "spin": "none, so any magnetic order is left out", "terminating_element": null, "segregated_element": null, "method": "Periodic cells of alternating semiconductor and contact, each with two interfaces and its own orientation of the contact, which takes the strain. The learned potential PET-MAD chose each cell's endings and arrangement. Our DFT code then relaxed all but the semiconductor's middle in r²SCAN (PAW, 480 eV). A barrier joins r²SCAN's Fermi level to the bulk's HSE06 band edges through the electrostatic potential in that middle, with spin–orbit coupling in the valence edge. It is the named face's, and the interface energy is the mean of that face's and the opposite one's. The interface energy is against the bulk semiconductor and the strained contact, whose strain energy is the learned potential's, at the chemical potentials given, which are in the middle of any range that is left free, and against the pure element for any added atoms. That with no reservoir has each cell at the potentials that favour it least, of those that the two crystals allow. A relaxation has settled once its forces are under 0.12 eV/Å and the next step promises under 0.03 eV, or once they are under 0.35 eV/Å and two steps have gained under 0.03 eV.", "check_against_measurements": {"summary": "This method failed its comparison with measurements on such contacts. Against 8 published barriers of cleanly laid or reacted contacts on bare 6H-SiC, it was 0.39 eV off (root mean square), and 0.18 eV too high on average. Seven more, on oxygen-covered 3C-SiC, were 0.71 eV too low. Over all 15, the difference between two contacts was 0.51 eV off, which is worse than the 0.41 eV of predicting none, and had the right sign in only 12 of 23 pairs that differ by 0.2 eV or more. Most compounds, and interface energies, are unchecked. The calculated gaps are 0.11 to 0.14 eV under the measured ones in Hara's thesis (Kyoto University). So these values are this method's, and aren't known to be a real contact's.", "properties": {}}, "notes": ["with one cell, the barrier is that of the arrangement found, and another search could give a different one", "on this polar face the barrier is rough, as the potential's slope in the semiconductor's middle is followed in a straight line to the face", "every interface is clean and at 0 K; the search lets the outer 3 to 4 Å of each crystal mix, which for a reactive metal can take up most or all of the contact, as that may be only 11 Å thick", "the search is short and can miss the lowest arrangement, and the barriers have no image lowering or band bending", "the k-mesh is shifted to leave out the zone's centre, so states at a band's very edge aren't sampled; a negative barrier means that the Fermi level lies in the band, and its size is rough", "VASP supplied the band edges' small steps from the k-mesh to the true extrema, and the spin–orbit shift", "the search could add or remove outer atoms, so the element that meets the contact needn't be the one that usually ends this face"], "electron_barrier_eV": 1.27, "hole_barrier_eV": 1.87, "hse06_band_gap_eV": 3.14, "interface_energy_J_per_m2": 1.73, "interface_energy_with_no_reservoir_J_per_m2": 1.78, "values_are": "means over the cells", "cells_without_a_result": 0, "barrier_standard_error_eV": 0.27, "barrier_standard_error_is": "from the 0.27 eV by which such a contact's cells usually scatter", "chemical_potentials_against_the_elements_eV": {"Si": -0.36, "C": -0.36, "Pt": -0.8, "Sn": -0.2}, "cells": [{"contact_face": "(130)", "contact_strains_percent": [-4.4, -5.5], "area_angstrom2": 65.5, "formula": "C72Pt9Si72Sn34", "electron_barrier_eV": 1.27, "hole_barrier_eV": 1.87, "interface_energy_J_per_m2": 1.73, "rough_electron_barrier_at_the_opposite_face_eV": 2.07, "k_mesh": [4, 4, 1], "largest_force_eV_per_angstrom": 0.089, "relaxation_settled": true, "thickest_mixed_layer_angstrom": 0.0, "contact_atoms": 43, "contact_atoms_over_3.6_angstrom_from_the_semiconductors": 29, "structure_from_the_learned_potential": {"lattice_angstrom": [[6.152, 0.0, 0.0], [0.0, 10.655, 0.0], [2.047, -3.789, 38.699]], "species": ["Sn", "Sn", "Pt", "Sn", "Pt", "Sn", "Sn", "Sn", "Sn", "Sn", "Sn", "C", "C", "C", "C", "C", "C", "C", "C", "Si", "Si", "Si", "Si", "Si", "Si", "Si", "Si", "C", "C", "C", "C", "C", "C", "C", "C", "Si", "Si", "Si", "Si", "Si", "Si", "Si", "Si", "C", "C", "C", "C", "C", "C", "C", "C", "Si", "Si", "Si", "Si", "Si", "Si", "Si", "Si", "C", "C", "C", "C", "C", "C", "C", "C", "Si", "Si", "Si", "Si", "Si", "Si", "Si", "Si", "C", "C", "C", "C", "C", "C", "C", "C", "Si", "Si", "Si", "Si", "Si", "Si", "Si", "Si", "C", "C", "C", "C", "C", "C", "C", "C", "Si", "Si", "Si", "Si", "Si", "Si", "Si", "Si", "C", "C", "C", "C", "C", "C", "C", "C", "Si", "Si", "Si", "Si", "Si", "Si", "Si", "Si", "C", "C", "C", "C", "C", "C", "C", "C", "Si", "Si", "Si", "Si", "Si", "Si", "Si", "Si", "C", "C", "C", "C", "C", "C", "C", "C", "Si", "Si", "Si", "Si", "Si", "Si", "Si", "Si", "Sn", "Sn", "Pt", "Sn", "Pt", "Sn", "Sn", "Sn", "Sn", "Pt", "Sn", "Sn", "Sn", "Sn", "Pt", "Sn", "Sn", "Sn", "Sn", "Pt", "Sn", "Sn", "Sn", "Sn", "Pt", "Sn", "Sn", "Sn", "Sn", "Pt", "Sn", "Sn"], "cartesian_positions_angstrom": [[4.012, 4.799, -15.232], [0.98, 5.664, -14.686], [6.096, 3.071, -14.699], [1.074, 0.609, -14.727], [3.023, 5.298, -12.697], [4.44, 2.818, -12.613], [3.161, 10.647, -12.606], [1.562, 3.048, -12.585], [1.955, 7.832, -12.493], [5.93, 9.861, -12.534], [5.268, 6.554, -12.192], [3.058, 5.328, -10.437], [4.606, 2.675, -10.404], [1.498, 2.682, -10.408], [-0.001, 10.608, -10.4], [6.104, 5.401, -10.358], [3.07, 0.001, -10.371], [4.666, 7.938, -10.34], [1.588, 7.979, -10.29], [6.133, 1.751, -9.854], [1.501, 4.489, -9.847], [4.597, 4.463, -9.804], [3.058, 1.786, -9.813], [4.609, 9.73, -9.791], [1.548, 9.759, -9.77], [3.115, 7.077, -9.748], [0.046, 7.122, -9.658], [6.144, 1.766, -7.925], [1.525, 4.447, -7.911], [3.065, 1.782, -7.906], [4.604, 4.439, -7.889], [4.609, 9.755, -7.88], [1.54, 9.767, -7.865], [3.091, 7.086, -7.845], [0.019, 7.109, -7.794], [6.145, 3.547, -7.281], [4.606, 0.887, -7.275], [3.064, 3.557, -7.273], [1.531, 0.891, -7.265], [3.076, 8.87, -7.241], [4.624, 6.205, -7.226], [1.552, 6.203, -7.226], [0.002, 8.89, -7.224], [3.076, 8.877, -5.342], [-0.0, 8.886, -5.333], [4.61, 0.89, -5.365], [3.072, 3.551, -5.362], [1.535, 0.892, -5.359], [-0.001, 3.548, -5.366], [4.618, 6.21, -5.334], [1.544, 6.209, -5.333], [4.612, 9.771, -4.727], [1.539, 9.772, -4.727], [-0.003, 1.776, -4.736], [4.613, 4.433, -4.732], [3.073, 1.777, -4.736], [1.537, 4.433, -4.73], [0.003, 7.102, -4.724], [3.08, 7.1, -4.723], [4.614, 9.767, -2.836], [1.538, 9.767, -2.836], [0.0, 1.776, -2.836], [4.614, 4.44, -2.836], [3.076, 1.776, -2.836], [1.538, 4.44, -2.836], [0.0, 7.103, -2.836], [3.076, 7.103, -2.836], [0.0, 0.0, -2.205], [3.076, 0.0, -2.205], [1.538, 2.664, -2.205], [0.0, 5.327, -2.205], [4.614, 2.664, -2.205], [3.076, 5.327, -2.205], [1.538, 7.991, -2.205], [4.614, 7.991, -2.205], [0.0, 0.0, -0.312], [3.076, 0.0, -0.312], [1.538, 2.664, -0.312], [0.0, 5.327, -0.312], [4.614, 2.664, -0.312], [3.076, 5.327, -0.312], [1.538, 7.991, -0.312], [4.614, 7.991, -0.312], [4.614, 9.767, 0.312], [1.538, 9.767, 0.312], [0.0, 1.776, 0.312], [4.614, 4.44, 0.312], [3.076, 1.776, 0.312], [1.538, 4.44, 0.312], [0.0, 7.103, 0.312], [3.076, 7.103, 0.312], [4.614, 9.767, 2.199], [1.538, 9.767, 2.199], [0.0, 1.776, 2.199], [4.614, 4.44, 2.199], [3.076, 1.776, 2.199], [1.538, 4.44, 2.199], [0.0, 7.103, 2.199], [3.076, 7.103, 2.199], [3.076, 8.879, 2.83], [0.0, 8.879, 2.83], [4.614, 0.888, 2.83], [3.076, 3.552, 2.83], [1.538, 0.888, 2.83], [0.0, 3.552, 2.83], [4.614, 6.215, 2.83], [1.538, 6.215, 2.83], [3.076, 8.872, 4.718], [0.001, 8.875, 4.727], [4.614, 0.892, 4.728], [3.077, 3.554, 4.738], [1.54, 0.89, 4.727], [0.001, 3.563, 4.73], [4.614, 6.215, 4.735], [1.539, 6.214, 4.735], [4.608, 9.764, 5.326], [1.544, 9.763, 5.329], [0.002, 1.791, 5.336], [4.614, 4.442, 5.365], [3.075, 1.779, 5.355], [1.54, 4.441, 5.365], [0.001, 7.099, 5.355], [3.076, 7.099, 5.352], [4.603, 9.764, 7.21], [1.549, 9.762, 7.215], [0.004, 1.8, 7.222], [3.075, 7.099, 7.255], [0.001, 7.097, 7.26], [1.542, 4.442, 7.268], [3.072, 1.779, 7.261], [4.612, 4.443, 7.269], [0.0, 0.01, 7.764], [4.611, 7.996, 7.853], [1.54, 7.995, 7.862], [3.076, 10.655, 7.859], [4.615, 2.665, 7.881], [1.537, 2.675, 7.901], [0.005, 5.313, 7.91], [3.074, 5.325, 7.916], [6.147, 0.014, 9.59], [4.611, 8.013, 9.763], [1.533, 8.007, 9.783], [3.071, 10.641, 9.782], [4.611, 2.648, 9.793], [0.009, 5.303, 9.818], [3.073, 5.336, 9.826], [1.536, 2.673, 9.837], [6.14, 7.104, 10.33], [4.655, 9.8, 10.33], [-0.004, 1.729, 10.349], [1.488, 9.805, 10.342], [3.082, 7.131, 10.41], [3.074, 1.755, 10.433], [4.606, 4.419, 10.495], [1.556, 4.448, 10.592], [6.159, 10.423, 12.474], [5.956, 6.454, 12.827], [4.417, 4.262, 12.856], [2.963, 6.972, 13.095], [1.647, 4.592, 13.089], [3.018, 1.942, 13.074], [0.064, 2.504, 13.655], [1.013, 8.83, 14.621], [3.858, 9.998, 14.963], [4.921, 7.344, 15.189], [3.802, 4.699, 15.477], [0.814, 5.444, 15.752], [5.973, 1.042, 16.303], [2.992, 1.815, 16.787], [1.82, 9.945, 17.009], [2.862, 7.36, 17.082], [5.887, 8.279, 17.608], [0.843, 3.569, 18.016], [3.903, 4.439, 18.568], [4.976, 1.92, 18.798], [3.853, 10.072, 18.91], [0.835, 0.185, 19.5], [5.956, 6.248, 19.715], [2.785, 7.153, 20.197], [1.84, 4.568, 20.394], [2.94, 2.033, 20.691], [5.958, 2.923, 21.244], [0.807, 8.872, 21.788], [4.0, 9.91, 22.059], [4.845, 7.245, 21.943], [3.689, 4.687, 22.45], [0.617, 5.514, 22.866]]}, "structure_relaxed_in_r2scan": {"lattice_angstrom": [[6.152, 0.0, 0.0], [0.0, 10.655, 0.0], [2.024, -3.756, 38.601]], "species": ["Sn", "Sn", "Pt", "Sn", "Pt", "Sn", "Sn", "Sn", "Sn", "Sn", "Sn", "C", "C", "C", "C", "C", "C", "C", "C", "Si", "Si", "Si", "Si", "Si", "Si", "Si", "Si", "C", "C", "C", "C", "C", "C", "C", "C", "Si", "Si", "Si", "Si", "Si", "Si", "Si", "Si", "C", "C", "C", "C", "C", "C", "C", "C", "Si", "Si", "Si", "Si", "Si", "Si", "Si", "Si", "C", "C", "C", "C", "C", "C", "C", "C", "Si", "Si", "Si", "Si", "Si", "Si", "Si", "Si", "C", "C", "C", "C", "C", "C", "C", "C", "Si", "Si", "Si", "Si", "Si", "Si", "Si", "Si", "C", "C", "C", "C", "C", "C", "C", "C", "Si", "Si", "Si", "Si", "Si", "Si", "Si", "Si", "C", "C", "C", "C", "C", "C", "C", "C", "Si", "Si", "Si", "Si", "Si", "Si", "Si", "Si", "C", "C", "C", "C", "C", "C", "C", "C", "Si", "Si", "Si", "Si", "Si", "Si", "Si", "Si", "C", "C", "C", "C", "C", "C", "C", "C", "Si", "Si", "Si", "Si", "Si", "Si", "Si", "Si", "Sn", "Sn", "Pt", "Sn", "Pt", "Sn", "Sn", "Sn", "Sn", "Pt", "Sn", "Sn", "Sn", "Sn", "Pt", "Sn", "Sn", "Sn", "Sn", "Pt", "Sn", "Sn", "Sn", "Sn", "Pt", "Sn", "Sn", "Sn", "Sn", "Pt", "Sn", "Sn"], "cartesian_positions_angstrom": [[4.112, 4.815, -15.18], [1.024, 5.641, -14.697], [6.128, 3.026, -14.638], [1.072, 0.562, -14.687], [3.006, 5.303, -12.705], [4.424, 2.798, -12.597], [3.142, 10.65, -12.604], [1.561, 3.061, -12.533], [1.905, 7.842, -12.518], [5.916, 9.936, -12.511], [5.232, 6.6, -12.186], [3.052, 5.332, -10.438], [4.609, 2.678, -10.399], [1.5, 2.685, -10.384], [0.001, 10.616, -10.385], [6.103, 5.398, -10.37], [3.071, 0.006, -10.375], [4.662, 7.94, -10.34], [1.585, 7.98, -10.302], [6.134, 1.755, -9.835], [1.498, 4.491, -9.835], [4.596, 4.464, -9.805], [3.06, 1.786, -9.801], [4.61, 9.733, -9.782], [1.549, 9.759, -9.766], [3.105, 7.082, -9.749], [0.046, 7.116, -9.658], [6.142, 1.768, -7.918], [1.527, 4.45, -7.908], [3.067, 1.784, -7.902], [4.602, 4.444, -7.894], [4.609, 9.757, -7.88], [1.541, 9.767, -7.867], [3.092, 7.087, -7.851], [0.02, 7.11, -7.801], [6.144, 3.548, -7.279], [4.607, 0.886, -7.27], [3.065, 3.558, -7.271], [1.531, 0.89, -7.266], [3.077, 8.87, -7.243], [4.622, 6.208, -7.227], [1.553, 6.207, -7.225], [0.003, 8.888, -7.226], [3.074, 8.875, -5.345], [-0.001, 8.883, -5.336], [4.609, 0.886, -5.364], [3.071, 3.549, -5.364], [1.535, 0.889, -5.361], [-0.002, 3.546, -5.367], [4.617, 6.208, -5.336], [1.544, 6.207, -5.334], [4.61, 9.769, -4.727], [1.538, 9.77, -4.727], [-0.003, 1.774, -4.736], [4.612, 4.433, -4.732], [3.072, 1.776, -4.736], [1.536, 4.433, -4.73], [0.003, 7.101, -4.724], [3.079, 7.1, -4.722], [4.614, 9.767, -2.836], [1.538, 9.767, -2.836], [0.0, 1.776, -2.836], [4.614, 4.44, -2.836], [3.076, 1.776, -2.836], [1.538, 4.44, -2.836], [0.0, 7.103, -2.836], [3.076, 7.103, -2.836], [0.0, 0.0, -2.205], [3.076, 0.0, -2.205], [1.538, 2.664, -2.205], [0.0, 5.327, -2.205], [4.614, 2.664, -2.205], [3.076, 5.327, -2.205], [1.538, 7.991, -2.205], [4.614, 7.991, -2.205], [0.0, 0.0, -0.312], [3.076, 0.0, -0.312], [1.538, 2.664, -0.312], [0.0, 5.327, -0.312], [4.614, 2.664, -0.312], [3.076, 5.327, -0.312], [1.538, 7.991, -0.312], [4.614, 7.991, -0.312], [4.614, 9.767, 0.312], [1.538, 9.767, 0.312], [0.0, 1.776, 0.312], [4.614, 4.44, 0.312], [3.076, 1.776, 0.312], [1.538, 4.44, 0.312], [0.0, 7.103, 0.312], [3.076, 7.103, 0.312], [4.614, 9.767, 2.199], [1.538, 9.767, 2.199], [0.0, 1.776, 2.199], [4.614, 4.44, 2.199], [3.076, 1.776, 2.199], [1.538, 4.44, 2.199], [0.0, 7.103, 2.199], [3.076, 7.103, 2.199], [3.076, 8.879, 2.83], [0.0, 8.879, 2.83], [4.614, 0.888, 2.83], [3.076, 3.552, 2.83], [1.538, 0.888, 2.83], [0.0, 3.552, 2.83], [4.614, 6.215, 2.83], [1.538, 6.215, 2.83], [3.078, 8.869, 4.716], [0.001, 8.876, 4.727], [4.614, 0.89, 4.73], [3.078, 3.55, 4.738], [1.54, 0.888, 4.729], [0.002, 3.56, 4.73], [4.615, 6.214, 4.736], [1.54, 6.213, 4.735], [4.607, 9.764, 5.33], [1.548, 9.761, 5.334], [0.003, 1.79, 5.341], [4.614, 4.442, 5.368], [3.076, 1.776, 5.361], [1.542, 4.441, 5.366], [0.003, 7.101, 5.359], [3.077, 7.099, 5.358], [4.604, 9.764, 7.21], [1.556, 9.76, 7.217], [0.008, 1.799, 7.226], [3.078, 7.101, 7.258], [0.003, 7.096, 7.263], [1.547, 4.44, 7.267], [3.077, 1.779, 7.269], [4.615, 4.44, 7.272], [0.004, 0.006, 7.766], [4.614, 8.0, 7.861], [1.543, 7.995, 7.874], [3.081, 10.655, 7.875], [4.619, 2.665, 7.897], [1.542, 2.675, 7.909], [0.01, 5.312, 7.912], [3.077, 5.329, 7.919], [6.159, 0.004, 9.59], [4.618, 8.012, 9.773], [1.541, 8.003, 9.805], [3.082, 10.647, 9.808], [4.621, 2.656, 9.821], [0.012, 5.306, 9.818], [3.083, 5.334, 9.828], [1.546, 2.675, 9.851], [6.144, 7.1, 10.339], [4.671, 9.797, 10.345], [0.008, 1.721, 10.333], [1.495, 9.8, 10.368], [3.093, 7.121, 10.42], [3.083, 1.759, 10.462], [4.615, 4.434, 10.508], [1.56, 4.457, 10.569], [6.156, 10.507, 12.457], [5.947, 6.472, 12.833], [4.448, 4.262, 12.87], [2.978, 6.964, 13.092], [1.632, 4.579, 13.026], [3.025, 1.927, 13.113], [0.091, 2.512, 13.747], [0.98, 8.835, 14.565], [3.808, 10.027, 14.903], [4.889, 7.317, 15.189], [3.822, 4.644, 15.508], [0.773, 5.405, 15.735], [5.911, 1.028, 16.306], [2.984, 1.81, 16.737], [1.782, 9.944, 16.938], [2.816, 7.335, 17.075], [5.881, 8.252, 17.575], [0.814, 3.559, 18.013], [3.908, 4.475, 18.546], [4.941, 1.922, 18.787], [3.846, 10.06, 18.886], [0.847, 0.209, 19.443], [5.95, 6.253, 19.674], [2.772, 7.159, 20.16], [1.842, 4.572, 20.364], [2.92, 2.029, 20.678], [5.941, 2.956, 21.204], [0.758, 8.909, 21.737], [3.994, 9.892, 21.998], [4.832, 7.219, 21.919], [3.697, 4.669, 22.436], [0.66, 5.531, 22.828]]}}], "run_times": ["structure search with the learned potential PET-MAD (187 atoms): 613 s on 16 vCPUs (Intel Xeon).", "r²SCAN relaxation in our DFT code (187 atoms): 104 s on 16 vCPUs (AMD EPYC).", "r²SCAN single point in our DFT code (187 atoms): 546 s on 16 vCPUs (AMD EPYC)."]}